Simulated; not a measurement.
{"series": "recombinative desorption, as the site changes (reaction: C₂H₅* + H* → C₂H₆(g); crystal: InSb; face: (110); cover of the other sites: none)", "what_changes": "the site", "about": "These values are gathered from the members' own records, and the series may have further members that aren't given here. A pair of members is compared in the methods that have both. The methods disagree on it if two put it in opposite orders, each by more than any stated margin, and it's otherwise too close to tell if one is within that margin. Signs are counted likewise. A percentage is null where the mean size is within the margin. Agreement between methods doesn't show that they're right.", "quantities": [{"quantity": "the barrier from the lowest earlier minimum on the surface to the saddle, in eV", "methods_and_checks": ["Plane-wave PAW DFT on slabs in the DFT code, with no zero-point terms. A learned potential proposed the structures, r²SCAN+rVV10 converged them, and any other method is a single point on those. This sort of step missed our check against measurements. Against 6 measured barriers to the desorption of H₂ from Si, Ge and diamond, and of HCl and HBr from Ge, with zero-point terms added and the lowest of our mechanisms for each, r²SCAN+rVV10 was off by 0.33 eV on average (15% of their mean size), and too high in 4. On the same structures the error was 0.34 eV (15%) in HSE06-D3(BJ), 0.43 eV (19%) in rev-vdW-DF2, 0.49 eV (21%) in RPBE. Of 8 differences over 0.3 eV between those cases, r²SCAN+rVV10 had the right sign in 8, and was off by 0.63 eV (39%) on average. Most of the references rest on desorption peaks with an assumed prefactor, and are uncertain by about 15%. The largest misses, on diamond, are each for one mechanism. RPBE has no dispersion term, so can put a state that dispersion binds, as it does a large adsorbed molecule, far too high. The methods' agreement is therefore also counted without it."], "members": [{"member": "at two bonded surface atoms (In–C₂H₅ and Sb–H)", "r²SCAN+rVV10": 1.22, "HSE06-D3(BJ)": 1.33, "rev-vdW-DF2": 1.16, "RPBE": 1.23, "ωB97M-V": 1.54}, {"member": "at two top atoms that face each other across a trough (In–C₂H₅ and Sb–H)", "r²SCAN+rVV10": 0.77, "HSE06-D3(BJ)": 0.86, "rev-vdW-DF2": 0.74, "RPBE": 0.87, "ωB97M-V": 1.17}], "agreement": {"margin": 0.03, "all methods but RPBE": {"on_each_member's_sign": {"agree": 2, "disagree": 0}, "on_each_pair's_order": {"agree": 1, "disagree": 0}}, "all methods": {"on_each_member's_sign": {"agree": 2, "disagree": 0}, "on_each_pair's_order": {"agree": 1, "disagree": 0}}, "HSE06-D3(BJ) against r²SCAN+rVV10": {"on_each_member's_sign": {"agree": 2, "disagree": 0}, "on_each_pair's_order": {"agree": 1, "disagree": 0}, "mean_difference": 0.1, "mean_absolute_difference_as_percent_of_the_mean_size": 10.1, "mean_absolute_difference_in_changes_between_members_as_percent_of_their_mean_size": 4.4}, "rev-vdW-DF2 against r²SCAN+rVV10": {"on_each_member's_sign": {"agree": 2, "disagree": 0}, "on_each_pair's_order": {"agree": 1, "disagree": 0}, "mean_difference": -0.045, "mean_absolute_difference_as_percent_of_the_mean_size": 4.5, "mean_absolute_difference_in_changes_between_members_as_percent_of_their_mean_size": 6.7}, "ωB97M-V against r²SCAN+rVV10": {"on_each_member's_sign": {"agree": 2, "disagree": 0}, "on_each_pair's_order": {"agree": 1, "disagree": 0}, "mean_difference": 0.36, "mean_absolute_difference_as_percent_of_the_mean_size": 36.2, "mean_absolute_difference_in_changes_between_members_as_percent_of_their_mean_size": 17.8}, "RPBE against r²SCAN+rVV10": {"on_each_member's_sign": {"agree": 2, "disagree": 0}, "on_each_pair's_order": {"agree": 1, "disagree": 0}, "mean_difference": 0.055, "mean_absolute_difference_as_percent_of_the_mean_size": 5.5, "mean_absolute_difference_in_changes_between_members_as_percent_of_their_mean_size": 20.0}}}, {"quantity": "the largest rise on the whole way from the reactants to the products, any desorption included, in eV", "methods_and_checks": ["Plane-wave PAW DFT on slabs in the DFT code, with no zero-point terms. A learned potential proposed the structures, r²SCAN+rVV10 converged them, and any other method is a single point on those. This sort of step missed our check against measurements. Against 6 measured barriers to the desorption of H₂ from Si, Ge and diamond, and of HCl and HBr from Ge, with zero-point terms added and the lowest of our mechanisms for each, r²SCAN+rVV10 was off by 0.33 eV on average (15% of their mean size), and too high in 4. On the same structures the error was 0.34 eV (15%) in HSE06-D3(BJ), 0.43 eV (19%) in rev-vdW-DF2, 0.49 eV (21%) in RPBE. Of 8 differences over 0.3 eV between those cases, r²SCAN+rVV10 had the right sign in 8, and was off by 0.63 eV (39%) on average. Most of the references rest on desorption peaks with an assumed prefactor, and are uncertain by about 15%. The largest misses, on diamond, are each for one mechanism. RPBE has no dispersion term, so can put a state that dispersion binds, as it does a large adsorbed molecule, far too high. The methods' agreement is therefore also counted without it."], "members": [{"member": "at two bonded surface atoms (In–C₂H₅ and Sb–H)", "r²SCAN+rVV10": 1.22, "HSE06-D3(BJ)": 1.33, "rev-vdW-DF2": 1.16, "RPBE": 1.23, "ωB97M-V": 1.54}, {"member": "at two top atoms that face each other across a trough (In–C₂H₅ and Sb–H)", "r²SCAN+rVV10": 0.77, "HSE06-D3(BJ)": 0.86, "rev-vdW-DF2": 0.74, "RPBE": 0.87, "ωB97M-V": 1.17}], "agreement": {"margin": 0.03, "all methods but RPBE": {"on_each_member's_sign": {"agree": 2, "disagree": 0}, "on_each_pair's_order": {"agree": 1, "disagree": 0}}, "all methods": {"on_each_member's_sign": {"agree": 2, "disagree": 0}, "on_each_pair's_order": {"agree": 1, "disagree": 0}}, "HSE06-D3(BJ) against r²SCAN+rVV10": {"on_each_member's_sign": {"agree": 2, "disagree": 0}, "on_each_pair's_order": {"agree": 1, "disagree": 0}, "mean_difference": 0.1, "mean_absolute_difference_as_percent_of_the_mean_size": 10.1, "mean_absolute_difference_in_changes_between_members_as_percent_of_their_mean_size": 4.4}, "rev-vdW-DF2 against r²SCAN+rVV10": {"on_each_member's_sign": {"agree": 2, "disagree": 0}, "on_each_pair's_order": {"agree": 1, "disagree": 0}, "mean_difference": -0.045, "mean_absolute_difference_as_percent_of_the_mean_size": 4.5, "mean_absolute_difference_in_changes_between_members_as_percent_of_their_mean_size": 6.7}, "ωB97M-V against r²SCAN+rVV10": {"on_each_member's_sign": {"agree": 2, "disagree": 0}, "on_each_pair's_order": {"agree": 1, "disagree": 0}, "mean_difference": 0.36, "mean_absolute_difference_as_percent_of_the_mean_size": 36.2, "mean_absolute_difference_in_changes_between_members_as_percent_of_their_mean_size": 17.8}, "RPBE against r²SCAN+rVV10": {"on_each_member's_sign": {"agree": 2, "disagree": 0}, "on_each_pair's_order": {"agree": 1, "disagree": 0}, "mean_difference": 0.055, "mean_absolute_difference_as_percent_of_the_mean_size": 5.5, "mean_absolute_difference_in_changes_between_members_as_percent_of_their_mean_size": 20.0}}}, {"quantity": "the reaction energy, in eV", "methods_and_checks": ["Plane-wave PAW DFT on slabs in the DFT code, with no zero-point terms. A learned potential proposed the structures, r²SCAN+rVV10 converged them, and any other method is a single point on those. This sort of step missed our check against measurements. Against 6 measured barriers to the desorption of H₂ from Si, Ge and diamond, and of HCl and HBr from Ge, with zero-point terms added and the lowest of our mechanisms for each, r²SCAN+rVV10 was off by 0.33 eV on average (15% of their mean size), and too high in 4. On the same structures the error was 0.34 eV (15%) in HSE06-D3(BJ), 0.43 eV (19%) in rev-vdW-DF2, 0.49 eV (21%) in RPBE. Of 8 differences over 0.3 eV between those cases, r²SCAN+rVV10 had the right sign in 8, and was off by 0.63 eV (39%) on average. Most of the references rest on desorption peaks with an assumed prefactor, and are uncertain by about 15%. The largest misses, on diamond, are each for one mechanism. RPBE has no dispersion term, so can put a state that dispersion binds, as it does a large adsorbed molecule, far too high. The methods' agreement is therefore also counted without it."], "members": [{"member": "at two bonded surface atoms (In–C₂H₅ and Sb–H)", "r²SCAN+rVV10": -0.7, "HSE06-D3(BJ)": -0.63, "rev-vdW-DF2": -0.76, "RPBE": -1.17, "ωB97M-V": -0.59}, {"member": "at two top atoms that face each other across a trough (In–C₂H₅ and Sb–H)", "r²SCAN+rVV10": -1.05, "HSE06-D3(BJ)": -0.99, "rev-vdW-DF2": -1.06, "RPBE": -1.48, "ωB97M-V": -1.0}], "agreement": {"margin": 0.03, "all methods but RPBE": {"on_each_member's_sign": {"agree": 2, "disagree": 0}, "on_each_pair's_order": {"agree": 1, "disagree": 0}}, "all methods": {"on_each_member's_sign": {"agree": 2, "disagree": 0}, "on_each_pair's_order": {"agree": 1, "disagree": 0}}, "HSE06-D3(BJ) against r²SCAN+rVV10": {"on_each_member's_sign": {"agree": 2, "disagree": 0}, "on_each_pair's_order": {"agree": 1, "disagree": 0}, "mean_difference": 0.065, "mean_absolute_difference_as_percent_of_the_mean_size": 7.4, "mean_absolute_difference_in_changes_between_members_as_percent_of_their_mean_size": 2.9}, "rev-vdW-DF2 against r²SCAN+rVV10": {"on_each_member's_sign": {"agree": 2, "disagree": 0}, "on_each_pair's_order": {"agree": 1, "disagree": 0}, "mean_difference": -0.035, "mean_absolute_difference_as_percent_of_the_mean_size": 4.0, "mean_absolute_difference_in_changes_between_members_as_percent_of_their_mean_size": 14.3}, "ωB97M-V against r²SCAN+rVV10": {"on_each_member's_sign": {"agree": 2, "disagree": 0}, "on_each_pair's_order": {"agree": 1, "disagree": 0}, "mean_difference": 0.08, "mean_absolute_difference_as_percent_of_the_mean_size": 9.1, "mean_absolute_difference_in_changes_between_members_as_percent_of_their_mean_size": 17.1}, "RPBE against r²SCAN+rVV10": {"on_each_member's_sign": {"agree": 2, "disagree": 0}, "on_each_pair's_order": {"agree": 1, "disagree": 0}, "mean_difference": -0.45, "mean_absolute_difference_as_percent_of_the_mean_size": 51.4, "mean_absolute_difference_in_changes_between_members_as_percent_of_their_mean_size": 11.4}}}]}